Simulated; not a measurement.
{"formula": "CaAlB3O7", "space_group": "Cmme", "property": "elastic stiffness", "method": {"name": "r²SCAN, from the stresses under strains of about 1% with the atoms relaxed, at 0 K", "program": "dft", "known_error": "In our tests of r²SCAN on semiconductors and insulators without moments, the bulk modulus was typically 6% from the measured one (167 crystals), and the shear modulus 4%, mostly too high (57)."}, "notes": ["The constants are the independent ones, in Voigt's notation, with x along a and y in the plane of a and b.", "The first three moduli are a polycrystal's, as Hill's means of Reuss's and Voigt's bounds, and they give the sound speeds and the Debye temperature. The hydrostatic bulk modulus is a single crystal's, in the limit of zero pressure. The minimum conductivity is Cahill's estimate of what vibrations alone would carry in the same solid fully disordered, at high temperature, and isn't the crystal's.", "An elastically stable crystal can still have unstable vibrations.", "The remaining notes are on the crystal's structure and ground state.", "The gap in r²SCAN is typically 20 to 30% too narrow, by our tests."], "values": {"bulk_modulus_GPa": 198, "shear_modulus_GPa": 130, "young_modulus_GPa": 319, "poisson_ratio": 0.23, "elastically_stable": true, "elastic_constants_GPa": {"C11": 360, "C12": 117, "C13": 69.1, "C22": 477, "C23": 77.9, "C33": 431, "C44": 128, "C55": 104, "C66": 99.6}, "density_g_per_cm3": 3.45, "hydrostatic_bulk_modulus_GPa": 197, "bulk_modulus_bounds_GPa": [197, 200], "shear_modulus_bounds_GPa": [126, 133], "universal_anisotropy_index": 0.31, "bulk_over_shear_modulus": 1.53, "young_moduli_along_x_y_z_GPa": [326, 432, 411], "linear_compressibilities_along_x_y_z_per_TPa": [2.01, 1.32, 1.76], "longitudinal_sound_speed_km_per_s": 10.4, "transverse_sound_speed_km_per_s": 6.13, "mean_sound_speed_km_per_s": 6.79, "debye_temperature_K": 991, "minimum_lattice_thermal_conductivity_W_per_m_K": 3.0}, "measured": ["Measured: density 3.37 g/cm³ (johachidolite, measured specific gravity).", "Measured: density 3.44 g/cm³ (johachidolite, calculated from X-ray cell).", "Measured: density 3.44 g/cm³ (johachidolite)."], "structure": {"cell": {"a": 7.959, "b": 11.717, "c": 4.368}, "sites": [["Ca", "4e", 0.25, 0.25, 0], ["Al", "4c", 0, 0, 0], ["B", "4b", 0.25, 0, 0.5], ["B", "8m", 0, 0.1367, 0.4578], ["O", "4g", 0, 0.25, 0.329], ["O", "8m", 0, 0.1313, 0.7761], ["O", "16o", 0.1466, 0.073, 0.3]], "relaxed_in": "r²SCAN", "starting_structure": "a measured one from the Crystallography Open Database"}, "ground_state": {"method": "r²SCAN", "program": "dft", "energy_above_hull_meV_per_atom": 0, "magnetic_order": "none"}, "run_times": {"this_property": ["r²SCAN relaxation in a fixed cell for the elastic constants, 7 runs (24 atoms, 96 k-points): from 9 s (3 steps) to 78 s (6 steps) on 16 vCPUs, summing to 3.8 min."]}}